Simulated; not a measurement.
{"formula": "V2O5", "space_group": "P2_1/m", "property": "orbital make-up of the electronic states", "method": {"name": "r²SCAN+rVV10, with Löwdin's projections of the states", "program": "our DFT code", "known_error": "In our tests on 61 crystals, our DFT code and VASP agreed within 0.05 eV on a centre and 1 point on a share nine times in ten, but another choice of orbitals often changes a share by 10 to 60% of itself, and typically moves a centre by 0.1 eV, or by 0.3 for an early metal's d and 0.7 for a metal's p."}, "notes": ["Our DFT code projects the states on free atoms' orbitals, made orthogonal by Löwdin's method, and our own script averages over energy, so counts and shares are approximate.", "A shell's centre is the mean energy of the middle 80% of its filled states, over all its element's atoms, and its marks are the means around their 10% and 90% points. Its count includes its share of the bonds, so a formally empty shell has one too.", "What a shell has below the lowest energy that is counted, as in the 2s bands of N, O and F, is left out, so its count can be short.", "Energies are from the valence-band top, and states are counted down to −12 eV. A shell may have gaps between its marks, so its centre is a mean and needn't be a level. Weight in a distant band can pull a mark far out, and the centre too.", "The shares of the highest filled and the lowest empty state are means over any states that are degenerate with them. Those within 0.3 eV can differ, since a flatter band nearby can outweigh that state.", "The rest of the states lies in shells that aren't named, such as most elements' outer s, or in no orbital, as between the atoms. Most metals' empty p shells aren't projected on, so their neighbours' counts and shares take in part of that weight.", "The remaining notes are on the crystal's structure and ground state.", "The measured crystal that matches it was made under high pressure, and may be only metastable at normal pressure.", "A real form can lie above another if it is made at high pressure or temperature. DFT can also misrank two forms, as r²SCAN puts rutile above anatase, and hcp Co above bcc.", "The gap in r²SCAN+rVV10 is typically 20 to 30% too narrow, by our tests."], "caution": "The crystal's structure or ground state is in some doubt; see the notes after the results.", "values": {"filled_shells": {"V 3d": {"electrons_per_atom": 2.9, "centre_eV": -3.28, "lower_mark_eV": -4.9, "upper_mark_eV": -1.3}, "O 2p": {"electrons_per_atom": 4.7, "centre_eV": -2.43, "lower_mark_eV": -4.7, "upper_mark_eV": -0.5}}, "shares_within_0.3_eV_of_the_valence_band_top_percent": {"O 2p": 94, "V 3d": 4, "the rest": 1}, "shares_within_0.3_eV_of_the_conduction_band_bottom_percent": {"V 3d": 93, "O 2p": 6}, "shares_of_the_highest_filled_state_percent": {"O 2p": 96, "V 3d": 3, "the rest": 1}, "shares_of_the_lowest_empty_state_percent": {"V 3d": 99, "O 2p": 1}}, "structure": {"cell": {"a": 6.261, "b": 3.537, "c": 7.043, "beta": 90.46}, "sites": [["V", "2e", 0.1954, 0.25, 0.4002], ["V", "2e", 0.742, 0.25, 0.2181], ["O", "2e", 0.0369, 0.25, 0.1983], ["O", "2e", 0.261, 0.25, 0.6958], ["O", "2e", 0.4397, 0.25, 0.3242], ["O", "2e", 0.6765, 0.25, 0.0038], ["O", "2e", 0.8542, 0.25, 0.5325]], "relaxed_in": "r²SCAN+rVV10", "starting_structure": "a measured one from the Crystallography Open Database"}, "ground_state": {"method": "r²SCAN+rVV10", "program": "our DFT code", "energy_above_hull_meV_per_atom": 16, "magnetic_order": "none"}, "notes_on_the_results": {"notes": ["The remaining notes are on the crystal's structure and ground state.", "The crystal lies 16 meV per atom above another structure of this formula, one from our own calculations in space group P4/n."]}, "run_times": {"this_property": ["Our DFT code, r²SCAN+rVV10 single point with density of states (14 atoms, 112 k-points, 1,152-point k-mesh for the density of states): 22 s on 16 vCPUs (AMD EPYC)."]}}